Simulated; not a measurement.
{"formula": "La2NiTiO6", "space_group": "P2_1/c", "property": "lattice thermal conductivity", "of": {"temperature_K": 600}, "method": {"name": "the phonons' Boltzmann equation with three-phonon, four-phonon and isotope scattering but none by spins, and wave-like tunnelling between branches, on forces from r²SCAN+U", "program": "The DFT code, phono3py 4.13 and FourPhonon 1.3, with our own scripts for the force constants", "known_error": "In our test of r²SCAN near 300 K on 7 crystals with such strongly damped phonons, it was typically a factor of 1.4 from the measured value, and mostly too low. None of those was a metal or a magnet, or held hydrogen."}, "notes": ["The crystal is taken as perfectly ordered, and any mixing of its elements on one kind of site, as in a solid solution, would usually lower the conductivity, and greatly if their masses differ widely.", "The conductivity is a mean over directions, for the perfect lattice as it is at 0 K, whether or not that survives to this temperature.", "The force constants were fitted to the forces in 36 randomly displaced supercells, with Born charges found by perturbation theory with PBEsol+U, on the crystal as relaxed in that, with a U of 6.2 eV on Ni.", "The forces are those of the antiferromagnetic state that was calculated, at 0 K. Heat that the spins carry is left out, and so is their scattering of phonons. That scattering would lower the lattice's part, above all where the spins are disordered. In our test at 300 K, MnF₂, MnO and MnTe, and NiO and Fe₂O₃ with a U, came out at 0.7 to 1.4 times their measured conductivities, but Cr₂O₃ at 3.4 times.", "The strongest bonds set the cubic forces' share, which says little of a loosely held atom.", "The carriers' medians are weighted by the heat that each mode carries, and that of the free path needn't be the product of the other two. These medians follow whichever modes still carry the heat, so more scattering can raise them.", "Branches are counted from the lowest at each wavevector.", "The phonons' mesh has 405 wavevectors, and a listed mode's share of the heat is that of all its equivalent wavevectors together. The modes nearest Γ also stand for the longer waves that the mesh misses, so their shares, and those of the lowest frequencies, depend on the mesh.", "Tunnelling between branches is in the conductivity, and is left out of the shares of the heat and of the medians.", "The grains' walls are taken to scatter every phonon. The values by axis within one grain have the bulk crystal's tunnelling.", "The heat capacity and the diffusivity too are the vibrations' alone.", "Wavevectors q are in the reciprocal axes of the conventional cell.", "The remaining notes are on the crystal's structure and ground state.", "In our tests on oxides of divalent Mn or Ni, the gap in r²SCAN with a U was mostly too narrow, by up to 1.8 eV.", "r²SCAN+U can choose the wrong magnetic order, or give one to a crystal that really has none."], "caution": "Some of these results are doubtful; see the notes after them.", "values": {"conductivity_W_per_m_K": 2.3, "conductivity_by_axis_W_per_m_K": {"a": 2.5, "b": 2.1, "c": 2.4}, "isotopically_pure_conductivity_W_per_m_K": 2.3, "conductivity_in_100_nm_grains_W_per_m_K": 1.9, "conductivity_by_axis_within_one_100_nm_grain_W_per_m_K": {"a": 1.9, "b": 1.7, "c": 1.9}, "frequency_below_which_heat_is_carried_in_100_nm_grains_cm-1": {"50%": 61, "90%": 232}, "percent_of_heat_by_the_lowest_three_branches_in_100_nm_grains": 71, "lattice_thermal_diffusivity_mm2_per_s": 0.73, "isochoric_heat_capacity_MJ_per_m3_K": 3.2, "heat_carriers": {"median_free_path_nm": 31, "median_speed_km_per_s": 3.2, "median_lifetime_ps": 6.5, "percent_of_heat_capacity_that_carries_half_the_heat": 0.25}, "frequency_below_which_heat_is_carried_cm-1": {"50%": 53, "90%": 196}, "percent_of_heat_by_frequency_cm-1": {"0 to 50": 37, "50 to 100": 46, "100 to 150": 4, "150 to 200": 3, "200 to 250": 3, "250 to 300": 1, "over 300": 5}, "percent_of_heat_by_branch": {"1": 23, "2": 29, "3": 27, "4": 1, "5": 2, "6": 1, "7 to 60": 16}, "modes_that_carry_the_most_heat": [{"branch": 3, "at": "q = (1/9, 0, −1/45)", "equivalent_wavevectors": 2, "frequency_cm-1": 51, "speed_km_per_s": 6.3, "lifetime_ps": 17, "percent_of_heat": 6.1}, {"branch": 3, "at": "q = (1/9, 0, −2/9)", "equivalent_wavevectors": 2, "frequency_cm-1": 53, "speed_km_per_s": 6.1, "lifetime_ps": 14, "percent_of_heat": 4.9}, {"branch": 2, "at": "q = (0, 1/9, 0)", "equivalent_wavevectors": 2, "frequency_cm-1": 25, "speed_km_per_s": 3.6, "lifetime_ps": 34, "percent_of_heat": 3.6}, {"branch": 3, "at": "q = (1/9, 1/9, −1/45)", "equivalent_wavevectors": 4, "frequency_cm-1": 64, "speed_km_per_s": 5.6, "lifetime_ps": 6.5, "percent_of_heat": 3.1}, {"branch": 1, "at": "q = (0, 0, 1/5)", "equivalent_wavevectors": 2, "frequency_cm-1": 30, "speed_km_per_s": 3.5, "lifetime_ps": 26, "percent_of_heat": 3.0}, {"branch": 3, "at": "q = (0, 0, 1/5)", "equivalent_wavevectors": 2, "frequency_cm-1": 53, "speed_km_per_s": 6.0, "lifetime_ps": 8.2, "percent_of_heat": 2.8}, {"branch": 3, "at": "q = (0, 1/9, 0)", "equivalent_wavevectors": 2, "frequency_cm-1": 38, "speed_km_per_s": 5.2, "lifetime_ps": 12, "percent_of_heat": 2.7}, {"branch": 3, "at": "q = (1/9, 1/9, −2/9)", "equivalent_wavevectors": 4, "frequency_cm-1": 66, "speed_km_per_s": 5.6, "lifetime_ps": 5.6, "percent_of_heat": 2.7}], "heat_capacity_weighted_anharmonic_linewidth_percent_of_frequency": 6.4, "cubic_forces_at_classical_thermal_displacements_percent_of_harmonic": 20, "four_phonon_percent_of_heat_carrying_phonons_scattering": 10, "tunnelling_percent_of_conductivity": 27}, "structure": {"cell": {"a": 5.552, "b": 5.588, "c": 9.622, "beta": 125.27}, "sites": [["La", "4e", 0.2422, 0.0353, 0.7492], ["Ni", "2a", 0, 0, 0], ["Ti", "2d", 0.5, 0, 0.5], ["O", "4e", 0.1808, 0.2066, 0.4596], ["O", "4e", 0.2521, 0.72, 0.4578], ["O", "4e", 0.3348, 0.0176, 0.2571]], "relaxed_in": "r²SCAN+U (U = 2.4 eV on Ni and 1.4 eV on Ti)", "starting_structure": "a calculated one from the Open Quantum Materials Database"}, "ground_state": {"method": "r²SCAN+U", "program": "dft", "energy_above_hull_meV_per_atom": 0, "magnetic_order": "antiferromagnetic"}, "notes_on_the_results": {"notes": ["The conductivity would be 8% higher without four-phonon scattering, and unchanged in the relaxation-time approximation.", "Our own correction for the longest sound waves, which phono3py's mesh samples poorly, gives 15% of the conductivity.", "Tunnelling isn't calculated again for the mean values without four-phonon scattering, with one isotope of each element and in grains, but is held at 0.63 W/(m K).", "By the fitted force constants, the lowest optical mode at Γ is 85 cm⁻¹, with 93% of its kinetic energy on La; and the lowest mode of the waves that double the cell, at q = (0, 0, 1/2), is 66 cm⁻¹, moving the atoms mostly along b, with 77% of its kinetic energy on La and 12% on O.", "At 600 K its phonons are strongly damped. Heat then also shifts their frequencies, which is left out, and can change the value by a third or more.", "A separate calculation of its harmonic spectrum, by frozen waves, found no imaginary mode at its own wavevectors."]}, "run_times": {"this_property": ["Drawing of randomly displaced supercells: 3 s on 4 vCPUs (Intel Xeon).", "r²SCAN+U single point, 40 runs (spin-polarised): from 54 s (120 atoms, 4 k-points) to 3.0 min (200 atoms, 4 k-points) on 16 vCPUs, summing to 65 min.", "PBEsol+U single point (40 atoms, 16 k-points, spin-polarised): 49 s on 4 vCPUs (Intel Xeon 6975P-C).", "PBEsol+U single point (40 atoms, 80 k-points, spin-polarised): 26 s on 16 vCPUs (AMD EPYC).", "PBEsol+U relaxation (40 atoms, 16 k-points, spin-polarised, 5 steps): 20 s on 16 vCPUs (AMD EPYC).", "PBEsol+U single point with band energies, 2 runs (40 atoms, 80 k-points, spin-polarised): 38 s (bands at 13 k-points) and 78 s (bands at 61 k-points) on 16 vCPUs (AMD EPYC).", "PBEsol+U DFPT permittivity and Born charges with their ground state (40 atoms, 16 k-points, 96-point k-mesh for the field's response in a reduced basis, spin-polarised): 9.6 min on 32 vCPUs (AMD EPYC).", "phono3py and FourPhonon, phonon Boltzmann transport with three-phonon scattering and randomly sampled four-phonon processes, after a fit of force constants to given forces (20 atoms, 405 three-phonon q-points): 7.5 min on 16 vCPUs (AMD EPYC).", "Together these used 25 vCPU-hours."]}}